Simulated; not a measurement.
{"material": "MnAs on β-Ga₂O₃(001)", "family": "contacts to zinc oxide and gallium oxide", "design": {"semiconductor": "beta-Ga2O3", "face": "(001)", "contact": "MnAs"}, "method": "Our DFT code. The contact is strained by up to 7% to fit the semiconductor's face, in up to eight orientations. For each, the learned potential PET-MAD searches where the two crystals end and how their outer atoms lie. Cells are ranked by its interface energy plus its energy for straining 1 nm of the contact. The lowest four, of those within 0.4 J/m² of the lowest, are relaxed in r²SCAN with PAW at 480 eV. Each alternates semiconductor and contact, with no vacuum and two interfaces, which are searched separately. Unless the face is polar, its barrier is the mean of the two. The electrostatic potential in the semiconductor's middle places the bulk's HSE06 band edges against r²SCAN's Fermi level, and the result is the mean over the cells. A cell's k-mesh is shifted to leave out the zone's centre and its other high-symmetry points, so that r²SCAN's narrow gap holds the Fermi level back less. VASP supplied the edges' small steps from the k-mesh to the true extrema, and the valence edge's rise by spin–orbit coupling.", "check_against_measurements": {"summary": "This method failed its comparison with measurements on such contacts. Against published electron barriers of 28 contacts on ZnO and β-Ga₂O₃, it was 0.57 eV off (root mean square), and 0.28 eV too low on average. The difference between two contacts was 0.75 eV off, which is worse than the 0.25 eV of predicting none, as it makes barriers vary with the metal far more than measured ones do. Compounds and interface energies are unchecked. That comparison came before the search was made to favour stoichiometric faces, and a rerun of most of its cases was still worse than predicting none. The calculated gaps of ZnO and β-Ga₂O₃ are only 2.50 and 4.19 eV, against a measured 3.35 (as quoted in Allen's thesis, University of Canterbury, 2008) and 4.88 (as quoted by Mock et al., Physical Review B 96, 245205, 2017), so hole barriers are probably too low. So these values are this method's, and aren't known to be a real contact's.", "properties": {}}, "no_result": "1 of its 1 cells gave no result, as their electrons didn't reach self-consistency, their distances or energies were impossible, or their runs were lost.", "run_times": ["structure search with the learned potential PET-MAD (239 atoms): 1,665 s on 16 vCPUs (AMD EPYC)."]}